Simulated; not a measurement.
{"film": "organosilicate glass (SiCOH) with one methyl group to each Si", "guest": "W", "method": "Plane-wave PAW DFT in our DFT code, at Γ, in fixed periodic cells with one added atom of the guest. Many starts were proposed by a learned potential, and r²SCAN found every structure here, with a cutoff of 330 eV, coarse grids and a held total spin. Energies are single points at those structures, with a free spin and the program's search for lower electronic states, in r²SCAN, r²SCAN+rVV10 and PBEsol at 570 eV, and in HSE06 and DD-PBE0 at 510 eV. (The cutoffs are smooth, and the program's warnings quote their upper ends, 10% higher.) Another method may prefer another site, spin or path than r²SCAN's. DD-PBE0 is PBE0 with 1/ε∞ of exact exchange, here 0.47. A full shell with a wide gap was tested for a magnetic state only in r²SCAN. There is no spin–orbit coupling, and no thermal or zero-point term. A cell's highest filled and lowest empty Kohn–Sham levels are given where they lie at the guest, shifted for its images, which can put them outside the gap.", "cells": "The film is modelled by 5 periodic cells, with no surface, which were chosen from 12 for a low energy and a wide gap. Each was built from chosen groups, with no dangling bond, by Wooten, Winer and Weaire's bond switching on our own rough springs, at a chosen 1.3 g/cm³, so its chemistry is assumed, and a deposited film has more defects. The learned potential PET-MAD-S 1.6 then relaxed each, with or without a brief anneal, and kept whichever of 70 or more local disturbances lowered it, and r²SCAN+rVV10 relaxed it to zero stress. This record uses 3 of them.", "check_against_measurements": "We found no measured energy of solution or charge level to check these against. Ten ions' bonds in silica, two silicate glasses and As₂Se₃ were a mean of 3.7% from those in X-ray absorption, and mostly too long, which missed our mark of 3%. The measured ions have compensating charges nearby, which these lack, and six are in a glass of another composition.", "known_errors": "Cells scatter by a median 0.14 eV, and in 10 trials another seed's first search moved the stablest energy by a mean of 0.15 eV (each about 6% of a typical one), and at worst by 0.65 eV. In cells four times as large, 9 energies at charge +1 moved by a mean of 0.02 eV (about 1%), 16 at +2 by 0.10 eV (2%), and 10 at higher charges by 0.25 eV (5%), and at worst by 0.53 eV. About a tenth of charged sites have a potential that is centred away from the guest, and can be further off. VASP's r²SCAN, at the same structures, differed from 21 energies of solution by a mean of 0.04 eV (1.5%). A search twice as hard found a site over 0.1 eV lower for 16 of 81 charges, and ended that much higher for 3. Real films have rarer and deeper sites, and other defects, than a few small cells do, and their density may differ.", "film_alone": {"atoms_in_a_cell": {"Si": 22, "C": 22, "O": 33, "H": 66}, "density_g_per_cm3": 1.5, "r²SCAN_permittivity_at_Γ_as_a_median_of_three_cells": {"static": 3.07, "optical": 2.14}, "gap_at_Γ_eV": {"r²SCAN": 6.06, "r²SCAN+rVV10": 5.91, "PBEsol": 5.47, "HSE06": 6.88, "DD-PBE0": 9.55}}, "definitions": "An energy of solution is that of moving one atom from its own crystal (bcc W, relaxed in each semilocal method on a dense mesh), or from the vacuum, to the lowest site found in a cell. Any electrons go to or from the middle of that method's gap. A real contact sets another Fermi level, and each eV higher adds the charge × 1 eV, so a negative energy needn't mean that the metal dissolves. A charge is the whole cell's, and needn't be the guest's oxidation state. Its images are corrected by Kumagai and Oba's scheme. Charges from 0 to +2 were tried. A learned potential relaxed over 100 starts in a cell, in its voids and its bonds, and at each charge r²SCAN relaxed the lowest few and some others. The guest replaces no atom, so a slow reaction with the film could end lower. A charge has values only if r²SCAN leaves no loose electron, hole or spin in the film in at least half of the cells, though the film's own bonds may take up or give a pair of electrons. A level under 0 or over the gap lies in a band. Two of the film's atoms count as bonded up to 0.33 Å over their covalent radii's sum, unless both are Si, Ge, B or P and they share two or more N, O or C neighbours. A bond is listed as broken or made only if their distance also changes by over 0.5 Å, and a metal's contacts with metals, Si or Ge aren't listed.", "stablest_charge_at_mid-gap": {"r²SCAN": "0", "r²SCAN+rVV10": "0", "PBEsol": "0", "HSE06": "0", "DD-PBE0": "+1"}, "its_mean_energy_of_solution_eV": {"from_its_crystal": {"r²SCAN": 4.83, "r²SCAN+rVV10": 4.9, "PBEsol": 4.91}, "from_the_free_atom": {"r²SCAN": -3.1, "r²SCAN+rVV10": -3.46, "PBEsol": -4.24, "HSE06": -2.53, "DD-PBE0": -1.92}}, "references'_moments_μB": {"the_free_atom": 6.0}, "mean_charge_levels_over_the_valence_edge_eV": {"r²SCAN": {"+2/+1": 0.94, "+1/0": 2.31}, "r²SCAN+rVV10": {"+2/+1": 0.96, "+1/0": 2.33}, "PBEsol": {"+2/+1": 0.73, "+1/0": 1.92}, "HSE06": {"+2/+1": 1.57, "+1/0": 3.05}, "DD-PBE0": {"+2/+1": 3.22, "+1/0": 4.82}}, "methods_agree_on": {"the_stablest_charge": false, "the_sign_from_its_crystal": true, "the_sign_from_the_free_atom": true}, "by_charge": {"0": {"mean_from_its_crystal_eV": {"r²SCAN": 4.83, "r²SCAN+rVV10": 4.9, "PBEsol": 4.91}, "mean_from_the_free_atom_eV": {"r²SCAN": -3.1, "r²SCAN+rVV10": -3.46, "PBEsol": -4.24, "HSE06": -2.53, "DD-PBE0": -1.87}, "r²SCAN_lowest_sites": {"cell 1": {"from_its_crystal_eV": 4.88, "film's_bonds_changed": {"broken": {"C–H": 3}}, "neighbours_Å": "H 1.67, H 1.70, H 1.71, C 1.75, O 2.27, O 2.31", "guest's_Bader_charge_e": 1.69, "cell's_moment_μB": 0, "highest_filled_level": {"over_the_film's_valence_edge_eV": 1.52, "share_on_the_guest": 0.25}, "lowest_empty_level": {"over_the_film's_valence_edge_eV": 5.96, "share_on_the_guest": 0.21}, "atoms_within_3.6_Å_of_the_guest_xyz": "H -1.44 -0.85 0.10; H -1.27 0.76 0.84; H 0.00 -1.63 -0.52; C -0.35 0.69 -1.57; O 2.21 -0.50 0.23; O 1.24 1.48 1.27; Si 2.59 0.53 1.48; H 1.47 -1.44 -2.49; H 2.24 1.20 -2.38; Si 2.95 -1.76 -0.59; Si 1.08 3.15 1.18; Si -0.79 1.09 -3.27; H -3.17 -1.02 1.22"}, "cell 2": {"from_its_crystal_eV": 4.72, "film's_bonds_changed": {"broken": {"C–H": 3}}, "neighbours_Å": "H 1.67, H 1.68, H 1.70, C 1.85, C 2.18, O 2.36", "guest's_Bader_charge_e": 1.83, "cell's_moment_μB": 0, "highest_filled_level": {"over_the_film's_valence_edge_eV": 0.93, "share_on_the_guest": 0.22}, "lowest_empty_level": {"over_the_film's_valence_edge_eV": 5.15, "share_on_the_guest": 0.43}, "atoms_within_3.6_Å_of_the_guest_xyz": "H 0.44 -0.05 1.61; H -1.13 0.39 1.19; H 1.67 0.03 0.29; C -0.57 -1.76 -0.03; H 0.50 -2.06 0.14; C -1.15 1.62 -0.90; O 0.86 0.50 -2.14; H -2.14 1.22 -1.14; H -0.06 2.20 1.63; H -1.30 2.50 -0.28; Si -0.17 1.81 -2.42; H 1.22 2.93 0.63; C 0.80 2.87 1.63; Si -1.91 -2.98 0.26"}, "cell 3": {"from_its_crystal_eV": 4.89, "film's_bonds_changed": {"broken": {"C–H": 5}, "made": {"C–H": 2}}, "neighbours_Å": "H 1.65, H 1.66, H 1.66, C 2.09, C 2.12, C 2.16, O 2.62", "guest's_Bader_charge_e": 1.82, "cell's_moment_μB": 0, "highest_filled_level": {"over_the_film's_valence_edge_eV": 0.87, "share_on_the_guest": 0.23}, "lowest_empty_level": {"over_the_film's_valence_edge_eV": 5.13, "share_on_the_guest": 0.44}, "atoms_within_3.6_Å_of_the_guest_xyz": "H -1.25 -0.23 -1.06; H -0.53 1.26 -0.93; H 0.30 -0.04 -1.63; C 1.74 -1.10 -0.36; C -1.47 -1.24 0.90; C 0.41 1.87 1.02; H -1.79 -0.51 1.67; H 1.27 -2.05 -0.69; H 1.42 1.99 0.59; O 0.78 -0.26 2.49; H 2.18 -1.30 0.62; H -2.36 -1.48 0.32; H -0.15 2.76 0.78; Si 0.51 1.35 2.76; H -1.40 0.04 -3.10; Si 3.04 -0.77 -1.63; Si -1.13 -2.78 1.88"}}}, "+1": {"mean_from_its_crystal_eV": {"r²SCAN": 5.55, "r²SCAN+rVV10": 5.52, "PBEsol": 5.73}, "mean_from_the_free_atom_eV": {"r²SCAN": -2.38, "r²SCAN+rVV10": -2.83, "PBEsol": -3.42, "HSE06": -2.14, "DD-PBE0": -1.92}, "r²SCAN_lowest_sites": {"cell 1": {"from_its_crystal_eV": 5.51, "charge_correction_in_that_eV": 0.49, "film's_bonds_changed": {"broken": {"C–H": 2}}, "neighbours_Å": "H 1.69, H 1.69, C 1.82, H 1.93, O 2.13, O 2.25", "guest's_Bader_charge_e": 1.81, "cell's_moment_μB": 1.0, "guest's_Hirshfeld_moment_μB": 0.94, "highest_filled_level": {"over_the_film's_valence_edge_eV": 0.45, "share_on_the_guest": 0.64}, "lowest_empty_level": {"over_the_film's_valence_edge_eV": 2.81, "share_on_the_guest": 0.6}, "atoms_within_3.6_Å_of_the_guest_xyz": "H -0.62 -1.50 0.47; H -1.37 0.75 0.66; C -0.58 0.14 -1.72; H -1.11 -0.82 -1.35; O 1.22 1.17 1.30; O 2.09 -0.81 0.25; Si 2.54 0.13 1.56; H 1.94 0.85 -2.36; O 0.99 3.10 -0.40; Si 1.05 2.88 1.20; H -3.06 -1.42 0.25; H 1.55 -1.76 -2.65; Si 2.78 -2.13 -0.55; H -1.28 2.73 1.89"}, "cell 2": {"from_its_crystal_eV": 5.59, "charge_correction_in_that_eV": 0.51, "film's_bonds_changed": {"broken": {"C–H": 2}}, "neighbours_Å": "H 1.66, H 1.66, C 2.05, C 2.06, O 2.11, O 2.58", "guest's_Bader_charge_e": 1.83, "cell's_moment_μB": 1.0, "guest's_Hirshfeld_moment_μB": 0.86, "highest_filled_level": {"over_the_film's_valence_edge_eV": 0.93, "share_on_the_guest": 0.62}, "lowest_empty_level": {"over_the_film's_valence_edge_eV": 3.0, "share_on_the_guest": 0.56}, "atoms_within_3.6_Å_of_the_guest_xyz": "H -0.26 1.42 0.81; H 1.21 0.95 0.62; C 1.11 0.35 -1.69; C 0.85 -1.29 1.38; O -2.10 0.25 0.03; H 0.02 -1.98 1.61; O -1.40 -1.71 -1.33; H 1.18 -0.58 -2.26; H 1.09 -0.73 2.29; H 2.11 0.72 -1.47; Si -2.79 -0.87 -1.02; Si 0.33 1.57 -2.85; Si -2.75 1.68 0.77; O -1.29 1.35 -2.88; Si 2.27 -2.43 0.97; H -1.09 3.41 0.11"}, "cell 3": {"from_its_crystal_eV": 5.54, "charge_correction_in_that_eV": 0.52, "film's_bonds_changed": {"broken": {"Si–C": 1, "C–H": 1}}, "neighbours_Å": "H 1.69, C 2.07, O 2.09, C 2.09, O 2.43", "guest's_Bader_charge_e": 1.6, "cell's_moment_μB": 1.0, "guest's_Hirshfeld_moment_μB": 0.84, "highest_filled_level": {"over_the_film's_valence_edge_eV": 0.66, "share_on_the_guest": 0.62}, "lowest_empty_level": {"over_the_film's_valence_edge_eV": 2.7, "share_on_the_guest": 0.6}, "atoms_within_3.6_Å_of_the_guest_xyz": "H 1.52 0.33 -0.66; C -0.61 -1.18 -1.58; O 1.21 -0.60 1.59; C -1.44 1.44 0.46; O -1.11 -1.38 1.66; Si 0.71 1.97 -1.41; H 0.23 -1.86 -1.78; H -2.20 0.96 1.08; H -0.74 -0.55 -2.47; H -0.97 2.26 1.03; H -1.51 -1.79 -1.43; Si 0.20 -1.45 2.67; Si -2.04 2.33 -1.06; Si 2.84 -0.05 1.72; O 1.61 2.95 -0.45; O -0.66 2.81 -1.80; O 2.72 1.52 1.48"}}}, "+2": {"mean_from_its_crystal_eV": {"r²SCAN": 7.64, "r²SCAN+rVV10": 7.51, "PBEsol": 7.73}, "mean_from_the_free_atom_eV": {"r²SCAN": -0.29, "r²SCAN+rVV10": -0.84, "PBEsol": -1.41, "HSE06": -0.27, "DD-PBE0": -0.37}, "r²SCAN_lowest_sites": {"cell 1": {"from_its_crystal_eV": 7.25, "charge_correction_in_that_eV": 2.03, "film's_bonds_changed": {"broken": {"C–H": 2}}, "neighbours_Å": "H 1.66, H 1.67, C 1.84, O 2.08, O 2.11, O 2.32, O 2.49", "guest's_Bader_charge_e": 2.09, "cell's_moment_μB": 0, "lowest_empty_level": {"over_the_film's_valence_edge_eV": 0.9, "share_on_the_guest": 0.55}, "atoms_within_3.6_Å_of_the_guest_xyz": "H -0.41 1.30 0.95; H -1.49 0.28 0.71; C 0.48 -0.98 1.48; O 1.57 1.34 -0.30; O -1.34 -0.94 -1.33; O 1.57 -0.78 -1.52; O -1.26 1.52 -1.51; H 0.01 -1.90 1.86; Si 2.70 0.40 -1.20; Si -2.26 0.33 -2.05; Si 1.68 -0.37 2.83; Si -1.36 -2.66 -1.57; Si 1.45 3.06 0.04; O 0.16 -2.93 -2.02; Si 1.70 -2.42 -2.01; Si -1.38 3.14 -1.05; H -1.74 0.28 3.12"}, "cell 2": {"from_its_crystal_eV": 7.91, "charge_correction_in_that_eV": 2.05, "film's_bonds_changed": {"broken": {"C–H": 1}}, "neighbours_Å": "H 1.66, O 2.10, C 2.11, O 2.14, O 2.20, O 2.38", "guest's_Bader_charge_e": 1.9, "cell's_moment_μB": 2.0, "guest's_Hirshfeld_moment_μB": 1.63, "highest_filled_level": {"over_the_film's_valence_edge_eV": -0.64, "share_on_the_guest": 0.6}, "lowest_empty_level": {"over_the_film's_valence_edge_eV": 1.5, "share_on_the_guest": 0.59}, "atoms_within_3.6_Å_of_the_guest_xyz": "H -1.19 -0.59 0.98; O 1.15 -0.97 1.47; C -0.57 1.77 0.99; O -1.35 -0.91 -1.39; O -0.27 1.56 -1.52; O 2.35 0.27 -0.28; H 0.35 2.29 1.29; H -1.22 1.64 1.84; Si 2.53 -1.20 0.49; Si -1.24 2.55 -0.52; O 0.50 -0.19 -3.14; H 1.17 -3.03 -0.45; Si 0.69 1.43 -2.89; Si -2.63 -1.88 -0.74; Si -0.90 -1.02 -3.06; C 2.14 -2.57 -0.68; Si 0.63 -1.54 3.03; H 2.12 -2.21 -1.71; O -3.34 -1.08 0.46"}, "cell 3": {"from_its_crystal_eV": 7.75, "charge_correction_in_that_eV": 2.0, "film's_bonds_changed": {"broken": {"Si–C": 1, "C–H": 1}, "made": {"Si–H": 1}}, "neighbours_Å": "H 1.85, O 2.05, C 2.06, C 2.06, O 2.15", "guest's_Bader_charge_e": 1.91, "cell's_moment_μB": 2.0, "guest's_Hirshfeld_moment_μB": 1.66, "highest_filled_level": {"over_the_film's_valence_edge_eV": -1.17, "share_on_the_guest": 0.62}, "lowest_empty_level": {"over_the_film's_valence_edge_eV": 1.03, "share_on_the_guest": 0.61}, "atoms_within_3.6_Å_of_the_guest_xyz": "H 1.09 0.91 -1.19; O 1.38 -0.43 1.45; C -1.36 1.51 0.31; C -0.48 -1.08 -1.69; O -0.85 -1.29 1.50; H -1.26 -0.41 -2.09; H -0.84 2.26 0.91; H -2.23 1.14 0.88; H 0.32 -1.15 -2.43; H -0.91 -2.06 -1.51; Si 0.47 -1.38 2.55; Si 1.08 2.39 -1.76; Si -1.87 2.42 -1.24; Si 3.04 0.08 1.48; H -3.14 -1.27 -0.52; Si -1.93 -2.62 1.18; O -0.45 2.81 -1.97; O 2.89 1.63 1.13"}}}}, "doubts": ["Some of these results are doubtful; see the notes after them."], "notes_on_the_results": {"doubts": ["No lower charge than the stablest was tried.", "At charge +2, the cells' sites rank quite differently in DD-PBE0 than in r²SCAN, so the mean there is probably too high, and its levels unsure."]}, "run_times": ["the guest's starting places, by geometry alone, 3 runs: 30 to 60 s each on 4 vCPUs (Intel Xeon).", "relaxations with a learned potential, and not DFT, 18 runs (144 atoms): 8 to 38 s each on one shared H100.", "relaxations at each charge, in r²SCAN at the searches' cutoff, in our DFT code, 3 runs (144 atoms): 211 to 262 s each on one H100.", "single points in r²SCAN, then r²SCAN+rVV10, then PBEsol, with the search for lower states, in our DFT code, 12 runs (143 to 144 atoms): 48 to 377 s each on 8 vCPUs (AMD EPYC, AMD EPYC 9755, Intel Xeon, Intel Xeon 6975P-C).", "single points in HSE06, then DD-PBE0, with the search for lower states, in our DFT code, 3 runs (143 atoms): 13 to 17 s each on one H200.", "single points in HSE06, then DD-PBE0, with the search for lower states, in our DFT code, 9 runs (144 atoms): 27 to 57 s each on one H100.", "relaxations of the film with the guest taken out, in r²SCAN at the searches' cutoff, in our DFT code, 3 runs (143 atoms): 490 to 678 s each on 4 vCPUs (AMD EPYC 9755).", "single points in r²SCAN, with the search for lower states, in our DFT code, 3 runs (143 atoms): 40 to 110 s each on 8 vCPUs (AMD EPYC 9755).", "relaxations at each charge, in r²SCAN at the searches' cutoff, in our DFT code, 2 runs (144 atoms): 1,454 to 3,522 s each on 4 vCPUs (AMD EPYC 9755).", "the free atom in r²SCAN, in our DFT code (1 atoms): 44 s on 8 vCPUs (AMD EPYC).", "the free atom in r²SCAN+rVV10, in our DFT code (1 atoms): 45 s on 8 vCPUs (AMD EPYC).", "the free atom in PBEsol, in our DFT code (1 atoms): 18 s on 8 vCPUs (AMD EPYC).", "the free atom in HSE06, in our DFT code (1 atoms): 46 s on 8 vCPUs (AMD EPYC).", "the free atom in DD-PBE0, in our DFT code (1 atoms): 54 s on 8 vCPUs (AMD EPYC).", "the guest's own crystal, relaxed in r²SCAN, in our DFT code (1 atoms): 10 s on 8 vCPUs (AMD EPYC).", "the guest's own crystal, relaxed in r²SCAN+rVV10, in our DFT code (1 atoms): 9 s on 8 vCPUs (AMD EPYC).", "the guest's own crystal, relaxed in PBEsol, in our DFT code (1 atoms): 8 s on 8 vCPUs (AMD EPYC)."]}